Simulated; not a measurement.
{"material": "amorphous SiO₂/largely crystalline HfO₂ with an oxide layer of 50% Dy and 50% Ge", "family": "dipole layers between amorphous silica and largely crystalline hafnia", "design": {"dopant": "Ge", "codopant": "Dy", "share": 50}, "added_cations_1e14_per_cm2": {"Dy": 3.63, "Ge": 3.63}, "method": "Learned potentials made this structure. NEP89 quenched the two films, and PET-MAD relaxed them, and then, with every mass set to 25 u, melted the middle of the stack at 5000 K, held it at 3200 K for 4.5 ps, cooled it to 1400 K in 9 ps and then to 100 K, and relaxed it. r²SCAN in our DFT code at 500 eV (PAW, Γ point, dipole correction) then relaxed it for up to 12 steps, towards 0.12 eV/Å. Atoms tagged 0 stayed where the potentials put them, and those tagged 2 moved as one body. The undoped stacks' and crystalline oxides' values were calculated beforehand in our DFT code, with the same PAW files. A threshold shift is the vacuum step of a blank, which is the same stack with a layer of HfO₂, less this stack's. The learned potential is poor for open 4f shells, so it melted Y in place of Dy, and only the DFT relaxation tells the two apart. There Dy is trivalent, with its 4f electrons held in the core, so their levels are left out of the gap.", "check_against_measurements": "This method missed its check: for six elements, differences between mean shifts were 0.32 V off, where 0.25 was allowed and predicting no change gives 0.44. That supports a large change's direction, and not its size. The other quantities are unchecked. Measured with Dy alone, in other stacks: about −0.25 V from a 1 nm cap, of which an unknown share reached the interface (Van Elshocht et al., Journal of Vacuum Science and Technology B 27, 209, 2009). No measured shift was compared for Ge.", "limits": "There is no silicon channel, gate metal or fixed charge, and the layer was put at the interface by hand. The potentials have no explicit long-range electrostatics. PET-MAD's energies favour large dipoles more than r²SCAN's do, so it probably exaggerates differences between layers. The slab's free faces can set its gap. The melt's height is fixed by an assumed volume for each oxide, which the added thickness mostly repeats.", "note": "This is one small glass. Its step scatters from glass to glass by 0.6 to 1.2 V, depending on the layer, so only the mean of many is a prediction. A state's shares are as our DFT code divides it among the atoms, and another division would give other shares.", "caution": "Some of these results are doubtful; see the notes after them.", "zero_of_the_shifts": "The blank only adds HfO₂ to HfO₂, which should shift nothing, yet its vacuum step lies 0.26 ± 0.05 V from that of the stack with no layer, for an unknown cause. So the zero of these shifts is unsure by about that much, and those from the blank were mostly more negative than the measured ones. This layer's mean shift is negative from the blank and positive from the stack with no layer, so the calculation doesn't show which way it moves a threshold.", "threshold_shift_of_all_cells_V": {"mean": -0.188, "standard_error": 0.068, "cells": 127, "mean_from_the_stack_with_no_layer": 0.074}, "r2SCAN": {"vacuum_step_hafnia_less_silica_eV": -1.077, "slab_gap_eV": 4.333, "highest_filled_state_shares": {"O": 0.95, "Si": 0.0, "Hf": 0.05, "Ge": 0.0, "Dy": 0.0}, "lowest_empty_state_shares": {"O": 0.59, "Si": 0.07, "Hf": 0.1, "Ge": 0.2, "Dy": 0.03}, "threshold_shift_V": -0.603, "largest_force_left_eV_per_angstrom": 0.574, "dopants": {"Dy": {"effective_coordination_number": 5.56, "oxygen_bond_angstrom": 2.318, "share_of_its_oxygens_on_Si": 0.43, "share_of_its_oxygens_on_Hf": 0.52}, "Ge": {"effective_coordination_number": 4.11, "oxygen_bond_angstrom": 1.781, "share_of_its_oxygens_on_Si": 0.38, "share_of_its_oxygens_on_Hf": 0.5}}, "Si_O_Si_bridges": 40, "oxygens_on_one_Si": 17, "O_O_bonds": 0}, "structure_from_the_learned_potentials": {"cell_angstrom": [10.5, 10.5, 29.0], "elements": "O O Si O O Si O Si Si O O O Si O O O O O O O O O O Si O O O O O Si Si O Si Si O O O O Si O O O O Si Si O Si Si Si O O Si Si O Si O O O Si O O O Si O Si O O Si O O O Si O O Hf O O O Hf O Hf O O O O O O Hf O O Hf O O O O O Hf O Hf O Hf O Hf O Hf Hf O Hf Hf Hf O Hf O O Hf O O Hf O Hf O Hf O O O O O O O O Hf Hf O Hf O O O O Hf O Hf O O O Ge Dy O O O O O O O Dy O Ge O O O O Ge Dy O Ge O Dy", "tags": "1011100100000111101111000110011001011110001000101000001011010010000110101212212112111221121111211222112222122221212121221122122111121112222112121111111111111111111111", "positions_angstrom": [[3.845, 8.576, 11.912], [4.267, 9.809, 8.75], [3.254, 2.049, 11.628], [0.734, 5.194, 11.763], [7.047, 10.063, 13.074], [1.011, 0.326, 6.703], [6.202, 9.382, 6.83], [8.261, 0.29, 12.189], [4.406, 6.244, 7.171], [1.91, 1.123, 5.601], [3.037, 5.492, 7.562], [6.726, 3.792, 5.142], [10.164, 8.204, 6.59], [1.243, 6.598, 9.729], [1.884, 10.087, 12.817], [3.162, 1.005, 10.342], [7.924, 1.803, 11.637], [7.624, 4.59, 7.56], [9.601, 0.301, 13.029], [8.511, 5.758, 12.325], [4.12, 1.13, 12.792], [1.92, 2.654, 12.22], [8.337, 10.475, 7.82], [10.288, 6.881, 9.131], [7.386, 8.302, 8.868], [1.84, 4.067, 9.34], [8.394, 9.771, 10.87], [5.408, 3.419, 7.424], [9.9, 5.67, 8.125], [2.274, 8.845, 11.822], [6.997, 6.353, 12.401], [10.489, 1.35, 7.408], [3.357, 1.663, 6.128], [1.788, 5.271, 10.461], [8.288, 2.269, 6.488], [5.478, 2.598, 14.753], [3.279, 5.576, 11.004], [6.84, 4.55, 15.864], [8.018, 8.293, 10.361], [9.252, 4.658, 5.638], [2.946, 2.609, 7.409], [0.332, 9.541, 5.977], [1.964, 9.226, 10.26], [2.288, 4.052, 7.737], [7.985, 3.82, 6.17], [8.599, 2.178, 9.124], [7.266, 2.119, 10.131], [4.647, 9.438, 7.209], [2.768, 10.259, 9.309], [0.233, 6.815, 5.955], [1.908, 10.267, 7.927], [6.268, 4.406, 8.413], [8.918, 1.454, 7.726], [4.84, 5.424, 5.806], [6.577, 2.902, 15.918], [10.433, 8.205, 8.204], [6.727, 6.795, 13.959], [6.602, 3.622, 9.8], [7.622, 9.087, 7.483], [9.296, 7.271, 10.359], [4.16, 0.255, 6.356], [5.475, 5.844, 8.38], [9.128, 1.177, 15.806], [4.175, 7.852, 6.962], [10.364, 5.351, 6.593], [8.543, 8.26, 6.43], [1.026, 4.237, 6.736], [4.311, 4.777, 12.001], [5.824, 5.363, 11.936], [4.233, 2.712, 5.212], [6.175, 0.944, 10.051], [5.255, 3.833, 5.827], [3.705, 4.887, 13.494], [6.775, 0.735, 23.798], [7.757, 8.515, 14.842], [6.778, 4.234, 23.808], [1.523, 0.733, 23.799], [8.081, 2.362, 15.342], [2.819, 9.475, 23.429], [8.731, 6.332, 19.076], [6.928, 5.663, 19.567], [9.545, 2.483, 22.039], [1.221, 8.529, 15.411], [0.457, 3.737, 15.792], [0.372, 0.804, 20.196], [9.216, 7.735, 23.85], [6.823, 5.981, 21.846], [6.209, 2.596, 19.471], [2.859, 0.43, 19.677], [6.82, 9.485, 21.841], [4.365, 7.55, 18.706], [0.289, 9.494, 18.198], [3.349, 5.812, 18.728], [5.548, 4.323, 20.304], [6.824, 2.491, 21.844], [0.338, 7.681, 20.116], [9.624, 7.736, 18.123], [1.571, 5.979, 21.846], [2.822, 2.479, 23.432], [6.775, 7.736, 23.8], [0.366, 9.506, 13.874], [5.435, 0.735, 20.227], [8.071, 9.481, 23.425], [4.291, 9.477, 22.039], [0.157, 0.733, 22.325], [8.072, 2.481, 23.429], [8.342, 9.179, 18.775], [8.072, 5.982, 23.431], [2.82, 5.976, 23.434], [0.157, 7.732, 22.325], [3.965, 7.729, 23.856], [1.7, 9.359, 19.712], [3.97, 4.227, 23.858], [8.597, 10.166, 15.628], [5.406, 7.729, 22.328], [5.89, 6.293, 17.854], [4.294, 5.979, 22.046], [9.472, 0.455, 18.851], [1.523, 7.728, 23.801], [0.16, 4.232, 22.329], [6.146, 8.198, 15.903], [6.639, 9.686, 19.756], [9.216, 0.729, 23.85], [9.543, 9.483, 22.033], [7.57, 3.937, 18.871], [3.964, 0.724, 23.852], [1.574, 2.489, 21.845], [4.051, 2.628, 19.028], [1.838, 1.827, 17.689], [5.36, 9.384, 18.289], [5.548, 6.378, 15.867], [5.411, 4.231, 22.332], [2.96, 7.828, 20.169], [2.236, 2.386, 19.706], [1.036, 7.85, 12.442], [4.296, 2.481, 22.045], [1.57, 9.48, 21.842], [9.219, 4.23, 23.852], [5.405, 0.729, 22.326], [1.133, 4.153, 19.917], [1.712, 6.068, 19.691], [1.527, 4.232, 23.807], [9.333, 8.056, 13.513], [9.544, 5.982, 22.042], [1.26, 2.23, 16.128], [5.37, 10.053, 11.539], [4.327, 3.254, 11.385], [2.85, 8.832, 17.82], [9.476, 1.646, 17.311], [2.63, 2.504, 14.985], [3.61, 6.852, 16.163], [8.791, 7.244, 16.244], [6.093, 2.188, 17.306], [9.165, 5.062, 15.791], [4.043, 0.269, 15.671], [2.123, 7.73, 16.622], [7.742, 1.026, 19.582], [0.972, 6.744, 17.623], [5.825, 7.67, 20.17], [10.474, 5.677, 14.179], [10.135, 6.539, 12.672], [4.136, 0.621, 17.818], [0.211, 1.059, 15.219], [4.099, 1.532, 14.55], [6.906, 7.692, 11.4], [1.662, 4.2, 13.702]]}, "structure_after_r2SCAN": {"cell_angstrom": [10.5, 10.5, 29.0], "elements": "O O Si O O Si O Si Si O O O Si O O O O O O O O O O Si O O O O O Si Si O Si Si O O O O Si O O O O Si Si O Si Si Si O O Si Si O Si O O O Si O O O Si O Si O O Si O O O Si O O Hf O O O Hf O Hf O O O O O O Hf O O Hf O O O O O Hf O Hf O Hf O Hf O Hf Hf O Hf Hf Hf O Hf O O Hf O O Hf O Hf O Hf O O O O O O O O Hf Hf O Hf O O O O Hf O Hf O O O Ge Dy O O O O O O O Dy O Ge O O O O Ge Dy O Ge O Dy", "tags": "1011100100000111101111000110011001011110001000101000001011010010000110101212212112111221121111211222112222122221212121221122122111121112222112121111111111111111111111", "positions_angstrom": [[3.804, 8.421, 11.929], [4.267, 9.809, 8.75], [3.22, 2.052, 11.432], [0.64, 5.05, 11.733], [6.842, 10.016, 12.944], [1.011, 0.326, 6.703], [6.202, 9.382, 6.83], [8.08, 0.304, 12.212], [4.406, 6.244, 7.171], [1.91, 1.123, 5.601], [3.037, 5.492, 7.562], [6.726, 3.792, 5.142], [10.164, 8.204, 6.59], [1.229, 6.518, 9.736], [1.725, 10.002, 12.55], [2.979, 1.102, 10.121], [7.884, 1.817, 11.632], [7.624, 4.59, 7.56], [9.281, 0.305, 13.308], [8.506, 5.595, 11.991], [4.005, 0.95, 12.436], [2.003, 2.777, 12.142], [8.337, 10.475, 7.82], [10.288, 6.881, 9.131], [7.386, 8.302, 8.868], [1.856, 4.022, 9.332], [8.474, 9.79, 10.932], [5.408, 3.419, 7.424], [9.9, 5.67, 8.125], [2.244, 8.684, 11.722], [7.032, 6.223, 12.085], [10.489, 1.35, 7.408], [3.357, 1.663, 6.128], [1.72, 5.175, 10.491], [8.288, 2.269, 6.488], [5.513, 2.261, 14.188], [3.154, 5.458, 11.193], [6.83, 4.205, 15.329], [8.068, 8.344, 10.342], [9.252, 4.658, 5.638], [2.946, 2.609, 7.409], [0.332, 9.541, 5.977], [2.054, 9.097, 10.152], [2.288, 4.052, 7.737], [7.985, 3.82, 6.17], [8.599, 2.178, 9.124], [7.256, 2.094, 10.11], [4.647, 9.438, 7.209], [2.75, 10.242, 9.272], [0.233, 6.815, 5.955], [1.908, 10.267, 7.927], [6.268, 4.406, 8.413], [8.918, 1.454, 7.726], [4.84, 5.424, 5.806], [6.634, 2.565, 15.311], [10.433, 8.205, 8.204], [6.75, 6.528, 13.647], [6.601, 3.582, 9.763], [7.622, 9.087, 7.483], [9.321, 7.322, 10.33], [4.16, 0.255, 6.356], [5.475, 5.844, 8.38], [9.244, 0.851, 15.046], [4.175, 7.852, 6.962], [10.364, 5.351, 6.593], [8.543, 8.26, 6.43], [1.026, 4.237, 6.736], [4.416, 4.683, 11.903], [5.83, 5.352, 11.499], [4.233, 2.712, 5.212], [6.212, 0.878, 10.005], [5.255, 3.833, 5.827], [4.195, 4.805, 13.519], [7.086, 0.464, 23.182], [7.685, 8.217, 14.72], [7.089, 3.963, 23.192], [1.835, 0.462, 23.183], [8.117, 2.05, 14.801], [3.13, 9.204, 22.814], [9.075, 5.841, 18.236], [7.174, 5.412, 18.882], [9.856, 2.212, 21.423], [1.173, 8.286, 15.072], [0.544, 3.549, 15.546], [0.572, 0.533, 19.574], [9.528, 7.464, 23.235], [7.134, 5.71, 21.231], [6.453, 2.31, 18.738], [3.129, 0.156, 19.185], [7.131, 9.214, 21.225], [4.666, 7.292, 18.078], [0.578, 9.24, 17.578], [3.604, 5.549, 18.112], [5.953, 4.033, 19.657], [7.135, 2.22, 21.229], [0.589, 7.423, 19.527], [9.886, 7.515, 17.564], [1.883, 5.708, 21.231], [3.133, 2.208, 22.816], [7.087, 7.465, 23.184], [0.314, 9.283, 13.652], [5.741, 0.514, 19.616], [8.382, 9.21, 22.809], [4.603, 9.206, 21.423], [0.469, 0.462, 21.709], [8.383, 2.21, 22.813], [8.693, 8.902, 18.367], [8.383, 5.71, 22.816], [3.132, 5.705, 22.818], [0.468, 7.46, 21.71], [4.276, 7.458, 23.241], [1.969, 9.091, 19.117], [4.281, 3.956, 23.243], [8.692, 9.839, 15.485], [5.717, 7.458, 21.713], [6.054, 5.921, 17.256], [4.605, 5.708, 21.43], [9.772, 0.233, 18.113], [1.834, 7.457, 23.186], [0.472, 3.961, 21.713], [5.925, 7.791, 15.485], [6.94, 9.458, 19.154], [9.527, 0.458, 23.234], [9.854, 9.212, 21.417], [7.774, 3.705, 17.9], [4.275, 0.452, 23.236], [1.885, 2.218, 21.229], [4.291, 2.375, 18.453], [1.949, 1.484, 17.28], [5.639, 9.152, 17.731], [5.438, 5.894, 15.171], [5.722, 3.96, 21.717], [3.25, 7.565, 19.547], [2.485, 2.118, 19.159], [1.039, 7.675, 12.318], [4.608, 2.21, 21.429], [1.881, 9.209, 21.227], [9.531, 3.959, 23.236], [5.717, 0.458, 21.711], [1.362, 3.891, 19.351], [1.981, 5.793, 19.08], [1.838, 3.96, 23.191], [9.236, 7.909, 13.25], [9.855, 5.711, 21.427], [1.237, 1.97, 15.794], [5.313, 9.848, 11.358], [4.378, 3.189, 11.24], [3.121, 8.57, 17.219], [9.735, 1.481, 16.571], [2.71, 2.403, 14.76], [3.507, 6.431, 15.482], [8.736, 7.013, 15.915], [6.16, 1.809, 16.686], [9.046, 4.627, 16.097], [4.006, -0.021, 15.185], [2.27, 7.477, 16.106], [7.993, 0.789, 18.776], [1.185, 6.474, 17.136], [6.157, 7.365, 19.518], [10.411, 5.5, 14.157], [10.044, 6.301, 12.65], [4.328, 0.325, 17.286], [0.465, 0.722, 14.757], [4.028, 1.332, 14.18], [6.915, 7.693, 11.295], [1.785, 4.283, 13.711]]}, "notes_on_the_results": {"known_limit": "Where our DFT code holds a lanthanide's 4f shell in the core, it uses pslibrary's PAW files with an added f projector. That projector was set by agreement with VASP, so a repeat in VASP isn't wholly independent. "}, "run_times": ["melt and quench of 2 cells with the learned potential PET-MAD, 64 runs (166 atoms): 1,964 to 5,375 s each on 4 vCPUs (AMD EPYC, Intel Xeon).", "r²SCAN relaxation in our DFT code, 128 runs (166 atoms): 105 to 1,311 s each on 16 vCPUs (AMD EPYC, Intel Xeon).", "HSE06 single point in our DFT code, 4 runs (166 atoms): 472 to 553 s each on 16 vCPUs (AMD EPYC)."]}